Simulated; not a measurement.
{"formula": "CrTi5N6", "space_group": "C2/m", "property": "orbital make-up of the electronic states", "method": {"name": "r²SCAN, with Löwdin's projections of the states", "program": "our DFT code", "known_error": "In our tests on 61 crystals, our DFT code and VASP agreed within 0.05 eV on a centre and 1 point on a share nine times in ten, but another choice of orbitals often changes a share by 10 to 60% of itself, and typically moves a centre by 0.1 eV, or by 0.3 for an early metal's d and 0.7 for a metal's p."}, "notes": ["Our DFT code projects the states on free atoms' orbitals, made orthogonal by Löwdin's method, and our own script averages over energy, so counts and shares are approximate.", "A shell's centre is the mean energy of the middle 80% of its filled states, over all its element's atoms, and its marks are the means around their 10% and 90% points. Its count includes its share of the bonds, so a formally empty shell has one too.", "What a shell has below the lowest energy that is counted, as in the 2s bands of N, O and F, is left out, so its count can be short.", "Energies are from the Fermi level, and states are counted down to −12 eV. A shell may have gaps between its marks, so its centre is a mean and needn't be a level. Weight in a distant band can pull a mark far out, and the centre too.", "Densities of states are of both spins, and are converged to about 5%, except beside narrow peaks and in dips. Those at the Fermi level are averaged over about 0.1 eV, so beside a steep edge they take in its tail.", "The rest of the states lies in shells that aren't named, such as most elements' outer s, or in no orbital, as between the atoms. Most metals' empty p shells aren't projected on, so their neighbours' counts and shares take in part of that weight.", "The remaining notes are on the crystal's structure and ground state.", "r²SCAN can give a metal moments that are too large, or that the real one lacks, and can choose the wrong order."], "values": {"filled_shells": {"Cr 3d": {"electrons_per_atom": 4.4, "centre_eV": -3.72, "lower_mark_eV": -6.6, "upper_mark_eV": -1.2}, "Ti 3d": {"electrons_per_atom": 2.4, "centre_eV": -4.07, "lower_mark_eV": -6.9, "upper_mark_eV": -0.3}, "N 2p": {"electrons_per_atom": 4.2, "centre_eV": -5.55, "lower_mark_eV": -7.3, "upper_mark_eV": -3.4}}, "states_at_the_fermi_level_per_eV_per_atom": 0.32, "mean_states_per_eV_per_atom_in_ranges_from_the_fermi_level": {"−1.5 to 0 eV": 0.27, "−0.3 to 0 eV": 0.38, "0 to 0.3 eV": 0.33, "0 to 1.5 eV": 0.67}, "shares_at_the_fermi_level_percent": {"Ti 3d": 78, "N 2p": 13, "Cr 3d": 7, "the rest": 2}, "states_at_the_fermi_level_per_eV_per_atom_of_its_element": {"Cr 3d": 0.26, "Ti 3d": 0.6, "N 2p": 0.083}}, "structure": {"cell": {"a": 5.167, "b": 8.958, "c": 5.165, "beta": 109.56}, "sites": [["Cr", "2a", 0, 0, 0], ["Ti", "2d", 0, 0.5, 0.5], ["Ti", "4g", 0, 0.3336, 0], ["Ti", "4h", 0, 0.1625, 0.5], ["N", "4i", 0.2457, 0, 0.7545], ["N", "8j", 0.247, 0.1643, 0.2491]], "relaxed_in": "r²SCAN", "starting_structure": "a calculated one from the Alexandria database"}, "ground_state": {"method": "r²SCAN", "program": "our DFT code", "energy_above_hull_meV_per_atom": 26, "magnetic_order": "antiferromagnetic"}, "notes_on_the_results": {"notes": ["Within 1.5 eV of the Fermi level the density of states, per eV and atom and averaged over about 0.1 eV, is highest (1.06) at the upper end of that range. Within 1.5 eV of the Fermi level it is lowest (0.087) at the lower end of that range."]}, "run_times": {"this_property": ["Our DFT code, r²SCAN single point with density of states (24 atoms, 252 k-points, 1,300-point k-mesh for the density of states, spin-polarised): 94 s on 16 vCPUs (AMD EPYC)."]}}